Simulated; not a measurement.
{"conductor": "RuAl (CsCl type)", "space_group": "Pm-3m (221)", "shape": "a free-standing (111) film with both faces ending in Al", "atoms_in_the_bare_cut's_repeat": "Al7Ru6", "nominal_thickness_nm_at_r²SCAN's_lattice": 1.12, "series": ["The (111) films of RuAl (CsCl type) with both faces ending in Al", "Conductors' bare films of about 1.15 nm in thickness"], "about": "The ballistic conductance counts the channels that are open along the current, with the atoms at rest. It's the most that this perfect periodic structure could pass, with ideal contacts, and isn't a resistivity: a real line conducts far less once it's longer than a mean free path, and roughness can scatter its surface's states most.", "method": "Plane-wave PAW DFT in VASP, in r²SCAN, PBEsol, RPBE and PBEsol+SOC, at 450 eV, with the datasets Al and Ru_pv, about 15 Å of vacuum and no dipole correction. The structure is r²SCAN's, and in PBEsol and RPBE it's scaled evenly to that method's own bulk volume, without being relaxed again. PBEsol+SOC adds spin–orbit coupling to PBEsol's converged potential, without further self-consistency. The self-consistent run, which gives the work function, has a Gaussian smearing of 0.06 eV, and k-points that span 60 Å or more. In its fixed potential we took the bands and their slopes at 352 k-points in r²SCAN, on a mesh that is 2 times as fine near the Fermi level. Our own script then continued each level linearly across its cell of that mesh, found the chemical potential at 300 K, and averaged the number of open channels over the electrons' energies. The bulk's values are calculated likewise, along the same direction. The nominal thickness is that of a layer that holds the conductor's atoms at the bulk's mean volume for an atom. The excess energy is at 0 K, over as much of the bulk crystal as its atoms make, with the rest as Al metal. That is a lower bound, as the conductor may form a richer compound before it can stand beside that element. 1 fΩ m² is 10⁻¹⁵ Ω m², and one quantum is 77.5 µS.", "structure_found_by": "It's a flat cut through the crystal. It keeps r²SCAN's bulk lattice along its plane, in the shortest repeat. PBEsol relaxed all its atoms, both as cut and from a shaken start with no symmetry. The shaken one ended no lower, to within 6 meV, so r²SCAN then relaxed the other. Longer repeats and other packings weren't searched, so it needn't be the lowest form, and a real film might reconstruct or break up. r²SCAN's relaxation has 0.1 eV of smearing, and k-points that span 40 Å or more. With those it also tried a start with parallel moments and one with mixed signs. No moment of 0.1 μB stayed that lowers the cell by 3 meV, so the final runs start with no spin.", "tests": "Our sums gave free electrons' exact conductance within 1% in one, two and three dimensions, but they can miscount at a node or a small gap, usually upwards, unless the mesh there is very fine. Several metals' bulk conductances are within about 1% of those that a second code, our DFT code, gave by another method, and CoSi's and CuAl2's within 3%. A finer mesh moved most tested bulks' by at most about 1%. In seven films, of Cu, Ru, Mo, NiAl, MoP, CoSi and NbAs, a cutoff of 600 eV, 5 Å more vacuum, denser k-points or a finer mesh for the bands moved r²SCAN's conductance by at most 1.1%, its excess energy by 0.4% and its work function by 0.03 eV (0.7%). ", "lab_check": "The conductance hasn't been checked against measurements. The work functions missed our check, on 24 clean faces of ten elements, in films of 1.5 nm or more, against Derry, Kern and Worth's recommended values (as arXiv:1902.07811 quotes them). On average r²SCAN's were 0.28 eV (5.9%) off, PBEsol's 0.20 eV (4.2%) and RPBE's 0.41 eV (8.7%), mostly too low, where our mark was 5%. Their changes between faces were 38 to 43% off, against a mark of 35%, though about 89% had the right sign.", "results": {"r²SCAN": {"ballistic_conductance_along": {"[10-1]": {"in_quanta_of_2e2_over_h_per_nm_of_width": 10.4, "per_area_of_the_cross_section_per_fOhm_m2": 0.718, "the_bulk's_per_fOhm_m2": 1.36, "over_the_bulk's": 0.528, "quanta_with_the_chemical_potential_shifted_by_eV": {"-0.2": 12.6, "-0.1": 11.8, "+0.1": 9.02, "+0.2": 7.96}, "conductivity_over_the_bulk's_if_all_states_had_one_lifetime": 0.219}, "[1-21]": {"in_quanta_of_2e2_over_h_per_nm_of_width": 10.1, "per_area_of_the_cross_section_per_fOhm_m2": 0.702, "the_bulk's_per_fOhm_m2": 1.37, "over_the_bulk's": 0.513, "quanta_with_the_chemical_potential_shifted_by_eV": {"-0.2": 12.4, "-0.1": 11.5, "+0.1": 8.91, "+0.2": 7.83}, "conductivity_over_the_bulk's_if_all_states_had_one_lifetime": 0.219}}, "density_of_states_at_the_chemical_potential_per_eV_and_atom_of_the_conductor": 0.975, "the_bulk's_density_of_states": 0.773, "work_function_eV": 4.59, "excess_energy_eV_per_atom": 0.297, "excess_energy_per_nominal_surface_J_m2": 2.01}, "PBEsol": {"lengths_scaled_by": 0.9978, "ballistic_conductance_along": {"[10-1]": {"in_quanta_of_2e2_over_h_per_nm_of_width": 10.4, "per_area_of_the_cross_section_per_fOhm_m2": 0.723, "the_bulk's_per_fOhm_m2": 1.37, "over_the_bulk's": 0.527, "quanta_with_the_chemical_potential_shifted_by_eV": {"-0.2": 12.7, "-0.1": 11.9, "+0.1": 8.93, "+0.2": 7.89}, "conductivity_over_the_bulk's_if_all_states_had_one_lifetime": 0.211}, "[1-21]": {"in_quanta_of_2e2_over_h_per_nm_of_width": 10.2, "per_area_of_the_cross_section_per_fOhm_m2": 0.708, "the_bulk's_per_fOhm_m2": 1.37, "over_the_bulk's": 0.515, "quanta_with_the_chemical_potential_shifted_by_eV": {"-0.2": 12.6, "-0.1": 11.7, "+0.1": 8.89, "+0.2": 7.82}, "conductivity_over_the_bulk's_if_all_states_had_one_lifetime": 0.211}}, "density_of_states_at_the_chemical_potential_per_eV_and_atom_of_the_conductor": 1.07, "the_bulk's_density_of_states": 0.794, "work_function_eV": 4.58, "excess_energy_eV_per_atom": 0.308, "excess_energy_per_nominal_surface_J_m2": 2.09}, "RPBE": {"lengths_scaled_by": 1.0125, "ballistic_conductance_along": {"[10-1]": {"in_quanta_of_2e2_over_h_per_nm_of_width": 10.3, "per_area_of_the_cross_section_per_fOhm_m2": 0.702, "the_bulk's_per_fOhm_m2": 1.33, "over_the_bulk's": 0.529, "quanta_with_the_chemical_potential_shifted_by_eV": {"-0.2": 12.6, "-0.1": 11.8, "+0.1": 8.62, "+0.2": 7.71}, "conductivity_over_the_bulk's_if_all_states_had_one_lifetime": 0.215}, "[1-21]": {"in_quanta_of_2e2_over_h_per_nm_of_width": 10.1, "per_area_of_the_cross_section_per_fOhm_m2": 0.687, "the_bulk's_per_fOhm_m2": 1.33, "over_the_bulk's": 0.516, "quanta_with_the_chemical_potential_shifted_by_eV": {"-0.2": 12.4, "-0.1": 11.5, "+0.1": 8.56, "+0.2": 7.64}, "conductivity_over_the_bulk's_if_all_states_had_one_lifetime": 0.215}}, "density_of_states_at_the_chemical_potential_per_eV_and_atom_of_the_conductor": 1.12, "the_bulk's_density_of_states": 0.855, "work_function_eV": 4.42, "excess_energy_eV_per_atom": 0.258, "excess_energy_per_nominal_surface_J_m2": 1.7}, "PBEsol+SOC": {"lengths_scaled_by": 0.9978, "ballistic_conductance_along": {"[10-1]": {"in_quanta_of_2e2_over_h_per_nm_of_width": 10.3, "per_area_of_the_cross_section_per_fOhm_m2": 0.715, "the_bulk's_per_fOhm_m2": 1.34, "over_the_bulk's": 0.535, "quanta_with_the_chemical_potential_shifted_by_eV": {"-0.2": 11.9, "-0.1": 10.9, "+0.1": 8.9, "+0.2": 7.66}, "conductivity_over_the_bulk's_if_all_states_had_one_lifetime": 0.204}, "[1-21]": {"in_quanta_of_2e2_over_h_per_nm_of_width": 10.1, "per_area_of_the_cross_section_per_fOhm_m2": 0.697, "the_bulk's_per_fOhm_m2": 1.34, "over_the_bulk's": 0.52, "quanta_with_the_chemical_potential_shifted_by_eV": {"-0.2": 11.7, "-0.1": 10.5, "+0.1": 8.86, "+0.2": 7.59}, "conductivity_over_the_bulk's_if_all_states_had_one_lifetime": 0.204}}, "density_of_states_at_the_chemical_potential_per_eV_and_atom_of_the_conductor": 1.13, "the_bulk's_density_of_states": 0.787}}, "agreement_on_the_conductance_per_area": {"[10-1]": {"range_across_methods_as_percent_of_their_mean": 3, "it_is": "below the bulk's in every method"}, "[1-21]": {"range_across_methods_as_percent_of_their_mean": 3, "it_is": "below the bulk's in every method"}}, "inside_the_film": {"about": "In r²SCAN. The shares of the conductance along [10-1] weigh each state by its projections on the atoms' spheres, which favour d orbitals.", "layers": 13, "spacings_of_the_top_layers_in_the_bulk_and_here_A": [[0.861, 0.671], [0.861, 0.919], [0.861, 0.861]], "percent_of_the_conductance_by_layer_from_the_top": [["Al", 1.8], ["Ru", 17.6], ["Al", 0.6], ["Ru", 14.6], ["Al", 0.3], ["Ru", 15.0], ["Al", 0.3], ["Ru", 15.0], ["Al", 0.3], ["Ru", 14.6], ["Al", 0.6], ["Ru", 17.6], ["Al", 1.8]]}, "structure_in_r²SCAN": {"repeat_A": [[4.2186, 0.0, 0.0], [2.1093, 3.6534, 0.0]], "currents'_directions": {"[10-1]": [1.0, 0.0, 0.0], "[1-21]": [0.0, -1.0, 0.0]}, "atoms_A": [["Al", 0.0, 0.0, 7.634], ["Ru", 2.109, 1.218, 8.304], ["Al", 4.219, 2.436, 9.223], ["Ru", 0.0, 0.0, 10.084], ["Al", 2.109, 1.218, 10.925], ["Ru", 4.219, 2.436, 11.77], ["Al", 0.0, 0.0, 12.65], ["Ru", 2.109, 1.218, 13.53], ["Al", 4.219, 2.436, 14.375], ["Ru", 0.0, 0.0, 15.216], ["Al", 2.109, 1.218, 16.077], ["Ru", 4.219, 2.436, 16.996], ["Al", 0.0, 0.0, 17.666]]}, "run_times": ["r²SCAN relaxation of a bulk crystal, in VASP, 3 runs (1 to 2 atoms): 12 to 28 s each on 16 vCPUs (AMD EPYC).", "r²SCAN bands of a bulk crystal, in VASP (2 atoms): 431 s on 16 vCPUs (Intel Xeon).", "PBEsol relaxation of a bulk crystal, in VASP, 4 runs (1 to 2 atoms): 6 to 12 s each on 16 vCPUs (AMD EPYC, Intel Xeon).", "PBEsol bands of a bulk crystal, in VASP (2 atoms): 132 s on 16 vCPUs (Intel Xeon).", "RPBE relaxation of a bulk crystal, in VASP, 4 runs (1 to 2 atoms): 6 to 16 s each on 16 vCPUs (AMD EPYC).", "RPBE bands of a bulk crystal, in VASP (2 atoms): 176 s on 16 vCPUs (Intel Xeon).", "PBEsol bands with spin–orbit coupling of a bulk crystal, in VASP (2 atoms): 924 s on 16 vCPUs (AMD EPYC).", "PBEsol relaxation of a film, in VASP, 2 runs (13 atoms): 126 to 412 s each on 16 vCPUs (AMD EPYC).", "r²SCAN relaxation of a film, in VASP (13 atoms): 312 s on 16 vCPUs (AMD EPYC).", "r²SCAN single point of a film, in VASP, 2 runs (13 atoms): 444 to 930 s each on 16 vCPUs (AMD EPYC, Intel Xeon).", "r²SCAN bands of a film, in VASP (13 atoms): 5,372 s on 16 vCPUs (Intel Xeon).", "r²SCAN single point of a bulk crystal, in VASP, 2 runs (1 to 2 atoms): 20 to 91 s each on 16 vCPUs (AMD EPYC).", "PBEsol bands of a film, in VASP (13 atoms): 1,434 s on 16 vCPUs (AMD EPYC).", "PBEsol single point of a bulk crystal, in VASP, 2 runs (1 to 2 atoms): 5 to 25 s each on 16 vCPUs (AMD EPYC, Intel Xeon).", "RPBE bands of a film, in VASP (13 atoms): 1,732 s on 16 vCPUs (Intel Xeon).", "RPBE single point of a bulk crystal, in VASP, 2 runs (1 to 2 atoms): 37 to 47 s each on 16 vCPUs (AMD EPYC).", "PBEsol bands with spin–orbit coupling of a film, in VASP (13 atoms): 5,306 s on 16 vCPUs (AMD EPYC)."]}